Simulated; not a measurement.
{"formula": "K2MgGeTe4", "space_group": "I-42m", "property": "refractive index and optical absorption", "method": {"name": "r²SCAN+rVV10 by independent particles, moved to HSE06's gap, without excitons, local fields, phonons or spin–orbit coupling", "program": "dft", "known_error": "In our tests on 54 crystals with direct gaps over 1.2 eV, it missed the refractive index measured below the gap by 3% on average, while Abbe numbers were about a quarter too high, and absorption near the edge was often only half the measured."}, "notes": ["If p, d or f levels of Te form a band edge, spin–orbit coupling mixes them, which can brighten a weak or forbidden transition, though not one that parity forbids.", "The onsets share the error of HSE06's gap. In our tests on 150 semiconductors to which it gave 1 to 4 eV, HSE06 missed the measured gap by 0.3 eV on average, and was up to about 1 eV too narrow in ionic ones.", "Coordinates of k are in the reciprocal axes of the conventional cell.", "The remaining notes are on the crystal's structure and ground state.", "Without spin–orbit coupling, a narrow gap in r²SCAN+rVV10 of a compound of Sb, Te, Hg or Tl can be too wide as well as too narrow.", "With spin–orbit coupling a gap in r²SCAN+rVV10 is usually too narrow, so it needn't be nearer the real one than the gap without."], "caution": "Some of these results are doubtful; see the notes after them.", "values": {"refractive_index_at_long_wavelengths": 2.55, "electronic_permittivity": 6.52, "refractive_index_at_589_nm": 2.94, "refractive_index_at_589_nm_by_polarisation": {"across c": 2.83, "along c": 3.15}, "birefringence_at_long_wavelengths": 0.222, "birefringence_at_589_nm": 0.316, "abbe_number": null, "onset_of_direct_absorption_at_1_per_μm_eV": 2.18, "onset_above_band_gap_eV": 0.84, "onset_of_direct_absorption_at_10_per_μm_eV": 2.54, "direct_absorption_at_589_nm_per_μm": 0.73, "efficiency_of_an_ideal_solar_cell_0.5_μm_thick_by_direct_absorption_percent": 12.7}, "structure": {"cell": {"a": 8.544, "c": 7.133}, "sites": [["K", "4c", 0, 0.5, 0], ["Mg", "2a", 0, 0, 0], ["Ge", "2b", 0, 0, 0.5], ["Te", "8i", 0.1695, 0.1695, 0.2725]], "relaxed_in": "r²SCAN+rVV10", "starting_structure": "a calculated one, made by putting other elements into a structure from the Materials Project or the Crystallography Open Database and relaxing it with the learned potential PET-OMat"}, "ground_state": {"method": "r²SCAN+rVV10", "program": "dft", "energy_above_hull_meV_per_atom": 0, "magnetic_order": "none"}, "notes_on_the_results": {"notes": ["Every transition is moved up by 0.46 eV, which makes the least direct gap 1.43 eV, as in HSE06. The band gap in HSE06 is 1.34 eV, and without phonons nothing is absorbed between the two.", "The transition across r²SCAN+rVV10's least direct gap, at the zone-boundary point k = (1, 0, 0), is forbidden or nearly so: its Kane energy 2|p|²/m is under 0.01 eV. The first transition at that point whose mean Kane energy is 1 eV or more lies 2.14 eV higher.", "Direct absorption that is under 1 per μm, but can still matter in a thick piece, begins at the least direct gap of 1.43 eV.", "The polarisations' onsets lie close together: their spread, from where one reaches 1 per μm to where all do, is 0.05 eV.", "Up to 8 eV, the mean ε₂, smoothed by 0.1 eV, has peaks of 8.1 at 3.1 eV, 11 at 4.7 eV and 9.2 at 6.0 eV.", "Light of 589 nm lies above the direct gap, so the index there is the real part of a complex one, which we haven't tested and which can change fast with the wavelength. The mean index rises by 0.4660 from 656 to 486 nm, for an Abbe number of 4.2, which doesn't count, since the crystal absorbs at or near those wavelengths.", "Sunlight (AM1.5G) offers 35.1 mA/cm² above the band gap of 1.34 eV, of which a film 500 nm thick on a mirror, with no reflection at its front, absorbs 13.6 by direct transitions. With only the radiative loss of a perfect absorber with that gap, a film's efficiency would be 12.7%.", "Spin–orbit coupling, which is left out, narrows the band gap by 0.15 eV, but hardly changes the least direct one."]}, "run_times": {"this_property": ["HSE06 single point (8 atoms, 4×4×4 k-mesh): 15 s on 16 vCPUs (AMD EPYC).", "HSE06 single point with band energies (8 atoms, 4×4×4 k-mesh, bands at 1 k-point): 26 s on 16 vCPUs (Intel Xeon Platinum 8259CL).", "r²SCAN+rVV10 single point with independent-particle optics (8 atoms, 5×5×5 k-mesh, 99 bands, k·p interpolation between the k-points): 50 s on 4 vCPUs (Intel Xeon).", "r²SCAN+rVV10 single point with independent-particle optics (8 atoms, 5×5×5 k-mesh, 1 k-point for the optics, 14 empty bands): 30 s on 4 vCPUs (Intel Xeon 6975P-C).", "Together these used 16 vCPU-minutes."]}}